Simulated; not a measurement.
{"formula": "Zr2(PO4)2(SO4)", "space_group": "Cc", "property": "infrared spectrum", "method": {"name": "r²SCAN, from the harmonic vibrations at Γ and the Born charges", "program": "dft", "known_error": "In our tests of r²SCAN on 200 measured infrared and Raman lines of 41 crystals, half of the frequencies were within 1.6% and nine in ten within 7%, soft ones worst, but no intensity was compared with a measurement."}, "notes": ["By symmetry, the optical modes are 49A′ + 50A″, seen in both Raman and infrared spectra.", "Only a few kinds of bond are examined in naming a mode's motion, so it may also stretch others.", "The lines are at their harmonic, transverse frequencies. Stability away from Γ wasn't calculated. Intensities are areas, averaged over directions and for a mole of the formula as it's written. A relative one has the largest as 100. Brackets give the direction of the field that is absorbed. Only the main shares of the kinetic energy are given.", "The remaining notes are on the crystal's structure and ground state.", "The gap in r²SCAN is typically 20 to 30% too narrow, by our tests."], "caution": "Some of these results are doubtful; see the notes after them.", "structure": {"cell": {"a": 15.466, "b": 8.898, "c": 9.216, "beta": 124.3}, "sites": [["Zr", "4a", 0, 0.2393, 0], ["Zr", "4a", 0.2169, 0.2518, 0.6483], ["P", "4a", 0.1085, 0.033, 0.8243], ["P", "4a", 0.2477, 0.3913, 0.3254], ["S", "4a", 0.4648, 0.1057, 0.8234], ["O", "4a", 0.0387, 0.1336, 0.853], ["O", "4a", 0.0355, 0.0635, 0.1614], ["O", "4a", 0.0579, 0.3274, 0.4793], ["O", "4a", 0.1487, 0.3231, 0.1654], ["O", "4a", 0.1763, 0.0676, 0.4838], ["O", "4a", 0.1766, 0.1316, 0.7917], ["O", "4a", 0.248, 0.3662, 0.4901], ["O", "4a", 0.2494, 0.4394, 0.7962], ["O", "4a", 0.3449, 0.3175, 0.3511], ["O", "4a", 0.3729, 0.1762, 0.8057], ["O", "4a", 0.4616, 0.0566, 0.348], ["O", "4a", 0.4633, 0.1311, 0.6653]], "relaxed_in": "r²SCAN", "starting_structure": "a calculated one from the Materials Project"}, "values": {"infrared_active_lines": 99, "strongest_line_cm-1": 1008, "its_intensity_km_per_mol": 3118, "total_intensity_km_per_mol": 21799, "highest_polar_longitudinal_frequency_cm-1": 1272, "lines": [{"frequency_cm-1": 43, "symmetry": "A′ (⊥ b)", "relative_intensity": 0, "raman_active": true, "kinetic_energy": "O 90%"}, {"frequency_cm-1": 44, "symmetry": "A″ (∥ b)", "relative_intensity": 0, "raman_active": true, "kinetic_energy": "O 97%"}, {"frequency_cm-1": 50, "symmetry": "A″ (∥ b)", "relative_intensity": 0, "raman_active": true, "kinetic_energy": "O 91%", "motion": "turns PO₄ groups"}, {"frequency_cm-1": 90, "symmetry": "A″ (∥ b)", "relative_intensity": 0, "raman_active": true, "kinetic_energy": "O 88%"}, {"frequency_cm-1": 95, "symmetry": "A′ (⊥ b)", "relative_intensity": 0, "raman_active": true, "kinetic_energy": "O 87%"}, {"frequency_cm-1": 108, "symmetry": "A′ (⊥ b)", "relative_intensity": 0, "raman_active": true, "kinetic_energy": "O 88%"}, {"frequency_cm-1": 110, "symmetry": "A′ (⊥ b)", "relative_intensity": 0, "raman_active": true, "kinetic_energy": "O 64%, Zr 34%"}, {"frequency_cm-1": 112, "symmetry": "A″ (∥ b)", "relative_intensity": 0, "raman_active": true, "kinetic_energy": "O 88%"}, {"frequency_cm-1": 119, "symmetry": "A″ (∥ b)", "relative_intensity": 0, "raman_active": true, "kinetic_energy": "O 58%, Zr 17%"}, {"frequency_cm-1": 120, "symmetry": "A′ (⊥ b)", "relative_intensity": 0, "raman_active": true, "kinetic_energy": "O 59%, Zr 17%, S 16%"}, {"frequency_cm-1": 125, "symmetry": "A″ (∥ b)", "relative_intensity": 0, "raman_active": true, "kinetic_energy": "O 44%, Zr 29%, P 17%"}, {"frequency_cm-1": 132, "symmetry": "A′ (⊥ b)", "relative_intensity": 0, "raman_active": true, "kinetic_energy": "O 51%, Zr 29%"}, {"frequency_cm-1": 134, "symmetry": "A′ (⊥ b)", "relative_intensity": 0, "raman_active": true, "kinetic_energy": "O 83%"}, {"frequency_cm-1": 136, "symmetry": "A′ (⊥ b)", "relative_intensity": 0, "raman_active": true, "kinetic_energy": "O 57%, Zr 26%"}, {"frequency_cm-1": 139, "symmetry": "A″ (∥ b)", "relative_intensity": 0, "raman_active": true, "kinetic_energy": "O 58%, Zr 28%"}, {"frequency_cm-1": 147, "symmetry": "A″ (∥ b)", "relative_intensity": 0, "raman_active": true, "kinetic_energy": "O 61%, Zr 25%"}, {"frequency_cm-1": 151, "symmetry": "A′ (⊥ b)", "relative_intensity": 0, "raman_active": true, "kinetic_energy": "O 62%, P 25%", "motion": "shifts PO₄ groups"}, {"frequency_cm-1": 153, "symmetry": "A′ (⊥ b)", "relative_intensity": 0, "raman_active": true, "kinetic_energy": "O 41%, Zr 37%, P 20%"}, {"frequency_cm-1": 154, "symmetry": "A″ (∥ b)", "relative_intensity": 0, "raman_active": true, "kinetic_energy": "O 49%, Zr 32%, P 16%"}, {"frequency_cm-1": 168, "symmetry": "A′ (⊥ b)", "relative_intensity": 0, "raman_active": true, "kinetic_energy": "O 89%"}, {"frequency_cm-1": 172, "symmetry": "A″ (∥ b)", "relative_intensity": 0, "raman_active": true, "kinetic_energy": "O 83%"}, {"frequency_cm-1": 181, "symmetry": "A″ (∥ b)", "relative_intensity": 0, "raman_active": true, "kinetic_energy": "O 86%"}, {"frequency_cm-1": 184, "symmetry": "A″ (∥ b)", "relative_intensity": 0, "raman_active": true, "kinetic_energy": "O 83%", "motion": "turns PO₄ groups"}, {"frequency_cm-1": 190, "symmetry": "A′ (⊥ b)", "relative_intensity": 1, "raman_active": true, "kinetic_energy": "O 91%", "motion": "turns PO₄ groups"}, {"frequency_cm-1": 213, "symmetry": "A′ (⊥ b)", "relative_intensity": 2, "raman_active": true, "kinetic_energy": "O 89%", "motion": "turns PO₄ groups"}, {"frequency_cm-1": 214, "symmetry": "A″ (∥ b)", "relative_intensity": 0, "raman_active": true, "kinetic_energy": "O 67%, Zr 31%"}, {"frequency_cm-1": 223, "symmetry": "A′ (⊥ b)", "relative_intensity": 9, "raman_active": true, "kinetic_energy": "O 73%, Zr 20%"}, {"frequency_cm-1": 226, "symmetry": "A″ (∥ b)", "relative_intensity": 0, "raman_active": true, "kinetic_energy": "O 70%, Zr 25%"}, {"frequency_cm-1": 229, "symmetry": "A′ (⊥ b)", "relative_intensity": 3, "raman_active": true, "kinetic_energy": "O 71%, Zr 23%"}, {"frequency_cm-1": 236, "symmetry": "A″ (∥ b)", "relative_intensity": 0, "raman_active": true, "kinetic_energy": "Zr 48%, O 48%"}, {"frequency_cm-1": 238, "symmetry": "A″ (∥ b)", "relative_intensity": 6, "raman_active": true, "kinetic_energy": "O 70%, Zr 16%"}, {"frequency_cm-1": 244, "symmetry": "A′ (⊥ b)", "relative_intensity": 0, "raman_active": true, "kinetic_energy": "O 58%, Zr 37%"}, {"frequency_cm-1": 257, "symmetry": "A″ (∥ b)", "relative_intensity": 0, "raman_active": true, "kinetic_energy": "Zr 51%, O 45%"}, {"frequency_cm-1": 267, "symmetry": "A″ (∥ b)", "relative_intensity": 5, "raman_active": true, "kinetic_energy": "O 62%, Zr 28%"}, {"frequency_cm-1": 273, "symmetry": "A′ (⊥ b)", "relative_intensity": 0, "raman_active": true, "kinetic_energy": "Zr 74%, O 24%"}, {"frequency_cm-1": 276, "symmetry": "A″ (∥ b)", "relative_intensity": 0, "raman_active": true, "kinetic_energy": "Zr 68%, O 30%"}, {"frequency_cm-1": 278, "symmetry": "A′ (⊥ b)", "relative_intensity": 4, "raman_active": true, "kinetic_energy": "O 80%", "motion": "shifts PO₄ groups"}, {"frequency_cm-1": 283, "symmetry": "A′ (⊥ b)", "relative_intensity": 26, "raman_active": true, "kinetic_energy": "O 64%, Zr 31%", "motion": "stretches Zr–O"}, {"frequency_cm-1": 299, "symmetry": "A″ (∥ b)", "relative_intensity": 6, "raman_active": true, "kinetic_energy": "O 76%", "motion": "shifts PO₄ groups"}, {"frequency_cm-1": 305, "symmetry": "A′ (⊥ b)", "relative_intensity": 19, "raman_active": true, "kinetic_energy": "O 69%, Zr 28%"}, {"frequency_cm-1": 305, "symmetry": "A″ (∥ b)", "relative_intensity": 29, "raman_active": true, "kinetic_energy": "O 66%, Zr 27%"}, {"frequency_cm-1": 320, "symmetry": "A′ (⊥ b)", "relative_intensity": 10, "raman_active": true, "kinetic_energy": "O 73%, Zr 23%"}, {"frequency_cm-1": 324, "symmetry": "A′ (⊥ b)", "relative_intensity": 32, "raman_active": true, "kinetic_energy": "O 75%, Zr 23%"}, {"frequency_cm-1": 327, "symmetry": "A″ (∥ b)", "relative_intensity": 3, "raman_active": true, "kinetic_energy": "O 77%"}, {"frequency_cm-1": 358, "symmetry": "A″ (∥ b)", "relative_intensity": 2, "raman_active": true, "kinetic_energy": "O 83%"}, {"frequency_cm-1": 379, "symmetry": "A″ (∥ b)", "relative_intensity": 4, "raman_active": true, "kinetic_energy": "O 96%", "motion": "bends PO₄ groups"}, {"frequency_cm-1": 390, "symmetry": "A′ (⊥ b)", "relative_intensity": 1, "raman_active": true, "kinetic_energy": "O 98%", "motion": "bends PO₄ groups"}, {"frequency_cm-1": 404, "symmetry": "A′ (⊥ b)", "relative_intensity": 0, "raman_active": true, "kinetic_energy": "O 97%", "motion": "bends PO₄ groups"}, {"frequency_cm-1": 407, "symmetry": "A″ (∥ b)", "relative_intensity": 0, "raman_active": true, "kinetic_energy": "O 95%", "motion": "bends PO₄ groups"}, {"frequency_cm-1": 410, "symmetry": "A′ (⊥ b)", "relative_intensity": 0, "raman_active": true, "kinetic_energy": "O 97%", "motion": "bends PO₄ groups"}, {"frequency_cm-1": 420, "symmetry": "A″ (∥ b)", "relative_intensity": 0, "raman_active": true, "kinetic_energy": "O 96%", "motion": "bends PO₄ groups"}, {"frequency_cm-1": 421, "symmetry": "A′ (⊥ b)", "relative_intensity": 0, "raman_active": true, "kinetic_energy": "O 96%", "motion": "bends PO₄ groups"}, {"frequency_cm-1": 428, "symmetry": "A″ (∥ b)", "relative_intensity": 0, "raman_active": true, "kinetic_energy": "O 90%", "motion": "bends PO₄ groups"}, {"frequency_cm-1": 436, "symmetry": "A′ (⊥ b)", "relative_intensity": 0, "raman_active": true, "kinetic_energy": "O 99%", "motion": "bends SO₄ groups"}, {"frequency_cm-1": 437, "symmetry": "A″ (∥ b)", "relative_intensity": 0, "raman_active": true, "kinetic_energy": "O 96%", "motion": "bends SO₄ groups"}, {"frequency_cm-1": 445, "symmetry": "A′ (⊥ b)", "relative_intensity": 0, "raman_active": true, "kinetic_energy": "O 99%", "motion": "bends SO₄ groups"}, {"frequency_cm-1": 450, "symmetry": "A″ (∥ b)", "relative_intensity": 0, "raman_active": true, "kinetic_energy": "O 98%", "motion": "bends SO₄ groups"}, {"frequency_cm-1": 554, "symmetry": "A′ (⊥ b)", "relative_intensity": 0, "raman_active": true, "kinetic_energy": "O 52%, P 45%", "motion": "bends PO₄ groups"}, {"frequency_cm-1": 567, "symmetry": "A″ (∥ b)", "relative_intensity": 0, "raman_active": true, "kinetic_energy": "O 55%, P 43%", "motion": "bends PO₄ groups"}, {"frequency_cm-1": 568, "symmetry": "A″ (∥ b)", "relative_intensity": 0, "raman_active": true, "kinetic_energy": "O 56%, P 42%", "motion": "bends PO₄ groups"}, {"frequency_cm-1": 570, "symmetry": "A′ (⊥ b)", "relative_intensity": 0, "raman_active": true, "kinetic_energy": "O 51%, P 43%", "motion": "bends PO₄ groups"}, {"frequency_cm-1": 580, "symmetry": "A′ (⊥ b)", "relative_intensity": 0, "raman_active": true, "kinetic_energy": "O 57%, P 27%", "motion": "bends PO₄ groups"}, {"frequency_cm-1": 582, "symmetry": "A″ (∥ b)", "relative_intensity": 0, "raman_active": true, "kinetic_energy": "O 57%, P 32%", "motion": "bends PO₄ groups"}, {"frequency_cm-1": 588, "symmetry": "A′ (⊥ b)", "relative_intensity": 0, "raman_active": true, "kinetic_energy": "O 58%, P 30%", "motion": "bends PO₄ groups"}, {"frequency_cm-1": 589, "symmetry": "A″ (∥ b)", "relative_intensity": 0, "raman_active": true, "kinetic_energy": "O 54%, P 37%", "motion": "bends PO₄ groups"}, {"frequency_cm-1": 602, "symmetry": "A″ (∥ b)", "relative_intensity": 0, "raman_active": true, "kinetic_energy": "O 64%, S 21%", "motion": "bends SO₄ groups"}, {"frequency_cm-1": 606, "symmetry": "A′ (⊥ b)", "relative_intensity": 0, "raman_active": true, "kinetic_energy": "O 66%, S 16%", "motion": "bends SO₄ groups"}, {"frequency_cm-1": 609, "symmetry": "A″ (∥ b)", "relative_intensity": 0, "raman_active": true, "kinetic_energy": "O 67%, S 30%", "motion": "bends SO₄ groups"}, {"frequency_cm-1": 614, "symmetry": "A′ (⊥ b)", "relative_intensity": 0, "raman_active": true, "kinetic_energy": "O 67%, S 26%", "motion": "bends SO₄ groups"}, {"frequency_cm-1": 623, "symmetry": "A′ (⊥ b)", "relative_intensity": 5, "raman_active": true, "kinetic_energy": "O 60%, P 38%", "motion": "bends PO₄ groups"}, {"frequency_cm-1": 632, "symmetry": "A″ (∥ b)", "relative_intensity": 0, "raman_active": true, "kinetic_energy": "O 63%, P 32%", "motion": "bends PO₄ groups"}, {"frequency_cm-1": 644, "symmetry": "A′ (⊥ b)", "relative_intensity": 1, "raman_active": true, "kinetic_energy": "O 65%, P 25%", "motion": "bends PO₄ groups"}, {"frequency_cm-1": 648, "symmetry": "A″ (∥ b)", "relative_intensity": 0, "raman_active": true, "kinetic_energy": "O 66%, P 26%", "motion": "bends PO₄ groups"}, {"frequency_cm-1": 661, "symmetry": "A′ (⊥ b)", "relative_intensity": 0, "raman_active": true, "kinetic_energy": "O 70%, S 24%", "motion": "bends SO₄ groups"}, {"frequency_cm-1": 668, "symmetry": "A″ (∥ b)", "relative_intensity": 0, "raman_active": true, "kinetic_energy": "O 72%, S 24%", "motion": "bends SO₄ groups"}, {"frequency_cm-1": 992, "symmetry": "A′ (⊥ b)", "relative_intensity": 63, "raman_active": true, "kinetic_energy": "O 65%, P 35%", "motion": "stretches P–O antisymmetrically"}, {"frequency_cm-1": 1002, "symmetry": "A″ (∥ b)", "relative_intensity": 1, "raman_active": true, "kinetic_energy": "O 63%, P 37%", "motion": "stretches P–O antisymmetrically"}, {"frequency_cm-1": 1005, "symmetry": "A′ (⊥ b)", "relative_intensity": 23, "raman_active": true, "kinetic_energy": "O 62%, P 38%", "motion": "stretches P–O antisymmetrically"}, {"frequency_cm-1": 1005, "symmetry": "A″ (∥ b)", "relative_intensity": 90, "raman_active": true, "kinetic_energy": "O 63%, P 36%", "motion": "stretches P–O antisymmetrically"}, {"frequency_cm-1": 1008, "symmetry": "A′ (⊥ b)", "relative_intensity": 100, "raman_active": true, "kinetic_energy": "O 60%, P 39%", "motion": "stretches P–O antisymmetrically"}, {"frequency_cm-1": 1015, "symmetry": "A″ (∥ b)", "relative_intensity": 12, "raman_active": true, "kinetic_energy": "O 61%, P 39%", "motion": "stretches P–O antisymmetrically"}, {"frequency_cm-1": 1015, "symmetry": "A′ (⊥ b)", "relative_intensity": 26, "raman_active": true, "kinetic_energy": "O 62%, P 38%", "motion": "stretches P–O antisymmetrically"}, {"frequency_cm-1": 1020, "symmetry": "A″ (∥ b)", "relative_intensity": 20, "raman_active": true, "kinetic_energy": "O 62%, P 37%", "motion": "stretches P–O antisymmetrically"}, {"frequency_cm-1": 1038, "symmetry": "A′ (⊥ b)", "relative_intensity": 23, "raman_active": true, "kinetic_energy": "O 62%, P 38%", "motion": "stretches P–O antisymmetrically"}, {"frequency_cm-1": 1063, "symmetry": "A″ (∥ b)", "relative_intensity": 0, "raman_active": true, "kinetic_energy": "O 64%, S 22%", "motion": "stretches S–O antisymmetrically"}, {"frequency_cm-1": 1069, "symmetry": "A″ (∥ b)", "relative_intensity": 1, "raman_active": true, "kinetic_energy": "O 96%", "motion": "stretches P–O symmetrically"}, {"frequency_cm-1": 1069, "symmetry": "A′ (⊥ b)", "relative_intensity": 15, "raman_active": true, "kinetic_energy": "O 84%", "motion": "stretches P–O"}, {"frequency_cm-1": 1077, "symmetry": "A′ (⊥ b)", "relative_intensity": 29, "raman_active": true, "kinetic_energy": "O 75%, S 16%", "motion": "stretches P–O"}, {"frequency_cm-1": 1078, "symmetry": "A″ (∥ b)", "relative_intensity": 0, "raman_active": true, "kinetic_energy": "O 98%", "motion": "stretches P–O symmetrically"}, {"frequency_cm-1": 1084, "symmetry": "A′ (⊥ b)", "relative_intensity": 3, "raman_active": true, "kinetic_energy": "O 94%", "motion": "stretches Zr–O"}, {"frequency_cm-1": 1089, "symmetry": "A″ (∥ b)", "relative_intensity": 47, "raman_active": true, "kinetic_energy": "O 61%, S 21%, P 18%"}, {"frequency_cm-1": 1093, "symmetry": "A″ (∥ b)", "relative_intensity": 0, "raman_active": true, "kinetic_energy": "O 97%", "motion": "stretches S–O symmetrically"}, {"frequency_cm-1": 1106, "symmetry": "A′ (⊥ b)", "relative_intensity": 4, "raman_active": true, "kinetic_energy": "O 88%", "motion": "stretches Zr–O"}, {"frequency_cm-1": 1107, "symmetry": "A′ (⊥ b)", "relative_intensity": 17, "raman_active": true, "kinetic_energy": "O 74%, S 23%", "motion": "stretches S–O"}, {"frequency_cm-1": 1139, "symmetry": "A″ (∥ b)", "relative_intensity": 8, "raman_active": true, "kinetic_energy": "O 60%, S 38%", "motion": "stretches S–O antisymmetrically"}, {"frequency_cm-1": 1141, "symmetry": "A′ (⊥ b)", "relative_intensity": 27, "raman_active": true, "kinetic_energy": "O 58%, S 41%", "motion": "stretches S–O antisymmetrically"}, {"frequency_cm-1": 1236, "symmetry": "A′ (⊥ b)", "relative_intensity": 12, "raman_active": true, "kinetic_energy": "O 66%, S 20%"}, {"frequency_cm-1": 1251, "symmetry": "A″ (∥ b)", "relative_intensity": 0, "raman_active": true, "kinetic_energy": "O 64%, P 19%, S 16%", "motion": "stretches P–O antisymmetrically"}, {"frequency_cm-1": 1260, "symmetry": "A″ (∥ b)", "relative_intensity": 2, "raman_active": true, "kinetic_energy": "O 63%, S 23%", "motion": "stretches S–O antisymmetrically"}]}, "ground_state": {"method": "r²SCAN", "program": "dft", "energy_above_hull_meV_per_atom": 0, "magnetic_order": "none"}, "notes_on_the_results": {"notes": ["The second strongest line, at 1005 cm⁻¹, is 90% as strong as the strongest, so a small error could make them change places.", "The Born charges, as means over directions and each element's atoms, are 5.62 for Zr, 4.54 for P, 4.42 for S and −2.06 for O. A line's dipole needn't follow from the mean Born charges, since their principal values run from 3.46 to 5.21 for P, from 3.49 to 5.02 for S and from −4.57 to −0.84 for O."]}, "run_times": {"this_property": ["r²SCAN DFPT Γ-point phonons, permittivity and Born charges with their ground state (34 atoms, 24 k-points, further k-points of its own for the field's response): 4.5 min on 16 vCPUs (Intel Xeon)."]}}